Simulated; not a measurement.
{"formula": "ZrReSi2", "space_group": "Pbam", "property": "Bader charges", "method": {"name": "r²SCAN, with Bader's analysis of the density", "program": "our DFT code", "known_error": "In our tests on over 100 crystals, our DFT code's and VASP's mean charges of an element differed by 0.01 e in the median, and by about 0.3 e at most, in perchlorates, where our DFT code's match a calculation with all the electrons."}, "notes": ["Sites are numbered by element in the order of the structure's list, and are given only where an element's atoms differ by 0.05 e or more.", "A Bader charge is not an oxidation state: in a salt it's usually smaller, and in an alloy it also counts how the atoms share the space.", "Our own script averages the atoms' charges, and gives any maximum of the density on a bond between two like atoms of a non-metal or metalloid to those atoms.", "Electrons between the atoms, as in an electride, count as an atom's unless the density has a maximum there.", "The values leave out spin–orbit coupling."], "structure": {"cell": {"a": 9.229, "b": 10.091, "c": 8.077}, "sites": [["Zr", "4g", 0.1709, 0.1796, 0], ["Zr", "8i", 0.1747, 0.4514, 0.2471], ["Re", "4e", 0, 0, 0.2449], ["Re", "8i", 0.0847, 0.7408, 0.2505], ["Si", "4g", 0.0348, 0.6156, 0], ["Si", "4g", 0.129, 0.8976, 0], ["Si", "4h", 0.0356, 0.6149, 0.5], ["Si", "4h", 0.1215, 0.9054, 0.5], ["Si", "8i", 0.1667, 0.1805, 0.3541]], "relaxed_in": "r²SCAN", "starting_structure": "a calculated one from the Materials Project"}, "values": {"mean_charges_e": {"Zr": 1.57, "Re": -0.85, "Si": -0.36}, "charges_of_unlike_sites_e": {"Re1": -0.78, "Re2": -0.89, "Si1": -0.7, "Si2": -0.68, "Si3": -0.25, "Si4": -0.09, "Si5": -0.22}, "mean_basin_volumes_Å3": {"Zr": 13.4, "Re": 18.6, "Si": 15.4}}, "ground_state": {"method": "r²SCAN", "program": "our DFT code", "energy_above_hull_meV_per_atom": 46, "magnetic_order": "none"}, "run_times": {"this_property": ["Our DFT code, r²SCAN single point with Bader charges (48 atoms, 120 k-points): 81 s on 16 vCPUs (AMD EPYC)."]}}